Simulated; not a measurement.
{"formula": "Y3Mg3CuAg2", "space_group": "P-62m", "property": "orbital make-up of the electronic states", "method": {"name": "r²SCAN, with Löwdin's projections of the states", "program": "our DFT code", "known_error": "In our tests on 61 crystals, our DFT code and VASP agreed within 0.05 eV on a centre and 1 point on a share nine times in ten, but another choice of orbitals often changes a share by 10 to 60% of itself, and typically moves a centre by 0.1 eV, or by 0.3 for an early metal's d and 0.7 for a metal's p."}, "notes": ["Our DFT code projects the states on free atoms' orbitals, made orthogonal by Löwdin's method, and our own script averages over energy, so counts and shares are approximate.", "A shell's centre is the mean energy of the middle 80% of its filled states, over all its element's atoms, and its marks are the means around their 10% and 90% points. Its count includes its share of the bonds, so a formally empty shell has one too.", "Energies are from the Fermi level, and states are counted down to −12 eV, or −17 for Y 4d. A shell may have gaps between its marks, so its centre is a mean and needn't be a level. Weight in a distant band can pull a mark far out, and the centre too.", "Densities of states are of both spins, and are converged to about 5%, except beside narrow peaks and in dips. Those at the Fermi level are averaged over about 0.1 eV, so beside a steep edge they take in its tail.", "The rest of the states lies in shells that aren't named, such as most elements' outer s, or in no orbital, as between the atoms. Most metals' empty p shells aren't projected on, so their neighbours' counts and shares take in part of that weight.", "The d shell of Y is wide enough to take in part of the neighbours' states, so its weight in the filled states and at the Fermi level can be too high."], "values": {"filled_shells": {"Y 4d": {"electrons_per_atom": 2.3, "centre_eV": -1.56, "lower_mark_eV": -4.6, "upper_mark_eV": -0.2}, "Cu 3d": {"electrons_per_atom": 9.8, "centre_eV": -3.11, "lower_mark_eV": -3.4, "upper_mark_eV": -2.8}, "Ag 4d": {"electrons_per_atom": 9.7, "centre_eV": -5.38, "lower_mark_eV": -5.5, "upper_mark_eV": -5.1}}, "states_at_the_fermi_level_per_eV_per_atom": 0.79, "mean_states_per_eV_per_atom_in_ranges_from_the_fermi_level": {"−1.5 to 0 eV": 0.54, "−0.3 to 0 eV": 0.9, "0 to 0.3 eV": 0.78, "0 to 1.5 eV": 0.68}, "shares_at_the_fermi_level_percent": {"Y 4d": 59, "Ag 4d": 2, "Cu 3d": 1, "the rest": 39}, "states_at_the_fermi_level_per_eV_per_atom_of_its_element": {"Y 4d": 1.39, "Cu 3d": 0.081, "Ag 4d": 0.057}}, "structure": {"cell": {"a": 7.58, "c": 4.12}, "sites": [["Y", "3f", 0.407, 0, 0], ["Mg", "3g", 0.7628, 0, 0.5], ["Cu", "1a", 0, 0, 0], ["Ag", "2d", "1/3", "2/3", 0.5]], "relaxed_in": "r²SCAN", "starting_structure": "a calculated one from the Open Quantum Materials Database"}, "ground_state": {"method": "r²SCAN", "program": "our DFT code", "energy_above_hull_meV_per_atom": 0, "magnetic_order": "none"}, "notes_on_the_results": {"notes": ["Within 1.5 eV of the Fermi level the density of states, per eV and atom and averaged over about 0.1 eV, is highest (1.03) at the upper end of that range. Within 1.5 eV of the Fermi level it is lowest (0.24) at −1.30 eV."]}, "run_times": {"this_property": ["Our DFT code, r²SCAN single point with density of states (9 atoms, 324 k-points, 1,600-point k-mesh for the density of states): 25 s on 16 vCPUs (AMD EPYC)."]}}